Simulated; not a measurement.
{"step": "O–H → H on another O, sought towards the channel's middle, in a cell of charge +1", "site": "one of the stack's own O atoms", "place": "6.5 Å into the amorphous InGa₃Zn₂O₈ from interface 2, amorphous InGa₃Zn₂O₈ over amorphous Al₂O₃", "stack": "amorphous Al₂O₃ on amorphous InGa₃Zn₂O₈", "series": ["a proton's hop in amorphous InGa₃Zn₂O₈, towards the channel's middle, in a stack of amorphous Al₂O₃ on amorphous InGa₃Zn₂O₈, by its depth at interface 2, amorphous InGa₃Zn₂O₈ over amorphous Al₂O₃"], "model": "The clean cell has 270 atoms and is 11.0 × 11.0 Å in the plane. It repeats 14 Å of amorphous InGa₃Zn₂O₈ and 11 Å of amorphous Al₂O₃, with no vacuum. The periodic stack has 14 Å of amorphous InGa₃Zn₂O₈ and 11 Å of amorphous Al₂O₃, with two abrupt interfaces and no hydrogen. Both glasses were melted and quenched together, with walls to keep their cations from mixing, on the learned potential NEP89, and then annealed on the learned potential PET-MAD, while a restraint kept the layers from polarising along the normal. This one was chosen from 8 that r²SCAN relaxed, by their energies, gaps, built-in fields and odd coordinations. It was quenched as InGaZnO₄, and Ga then replaced half of the In, evenly in depth and on the sites with fewer neighbours. r²SCAN aged it by keeping whichever of 1022 local disturbances lowered it, and relaxed its atoms and its period at a fixed area. The glass rearranged on that replacement, with atoms moving by up to 2.2 Å, so a site may have other neighbours than in the InGaZnO₄ stack. It is one model of many possible local structures.", "method": "Plane-wave PAW DFT in our DFT code, with waves that fade out about a cutoff of 510 eV and end at 561, the one k-point (¼, ¼, ¼) and 0.01 eV of Gaussian smearing. A model of springs sketched routes for this step, with its possible partners and the sides from which they meet. A learned potential followed those, and proposed 3 routes. The meta-GGA r²SCAN took a single point at each one's top, and relaxed the ends of the lowest 2, with all atoms free in a fixed lattice. It ran a climbing-image nudged elastic band of five inner images on 1 of them. The screened hybrid HSE06 then relaxed that route's ends and band again. The values in the double range-separated hybrid HISS are single points on HSE06's structures. A charge's periodic images are removed by this study's own solution of Komsa and Pasquarello's model for layered dielectrics. A band edge is the bulk's in the same functional, lined up by the potential in its layer. Every functional's start, top and end were solved with a search for lower electronic states. This is one step at one site of one model, and another mechanism can be lower. The energies have no vibrations, tunnelling or temperature.", "known_errors": "Against 10 measured activation energies of H₂'s reaction with dangling bonds and of the H's loss, with zero-point terms, HSE06 was 0.35 eV off on average (16% of their size). That missed our marks, but beat predicting no change between like cases. The others' mean misses were: HISS 0.36 eV (17%), r²SCAN 0.39 eV (18%). At the Si and Ge of a channel, its barriers counted from H₂ in the gas were on average 0.33 eV too low (21%), and its energies to free an H atom 0.48 eV too high (18%). Some of the measured barriers count from H₂ dissolved in the oxide, which could move that first error by 0.1 eV (6%) either way. Those are all in Si, SiGe, SiC or SiO₂, and no other material's, passivant's or step's energy was checked. In 162 cases drawn at random, a wider search from another seed found a top over 0.1 eV lower in r²SCAN for 11, by up to 1.05 eV (65% of its barrier). In 124 cases, VASP's r²SCAN barrier on the same structures differed by 0.01 eV on average (0.9%).", "notes": ["In r²SCAN another route's start, with the reactants placed otherwise, lies 0.51 eV under this one's, so the barrier from there is that much higher."], "conventions": "The reaction energy is the end's less the start's. Each is this route's own local minimum, with the reactants or the products side by side, and their lowest form can lie well under it. Atoms keep their numbers in the clean stack, but for added ones and the site's own H, which follow those, and z runs across the layers. Each near atom is given in one periodic image, so a bond may cross the cell's edge. An IAO charge is an atom's charge in our DFT code's intrinsic atomic orbitals. This thin cell's gap is wider than the bulk's, so it can hold a carrier on atoms that it would leave in a thick layer.", "bonds_in_HSE06": {"broken": ["O242–H271"], "formed": ["In33–O242", "O261–H271"]}, "barrier_eV": {"HSE06": 0.21, "HISS": 0.25, "r²SCAN": 0.19}, "reverse_barrier_eV": {"HSE06": 0.4, "HISS": 0.47, "r²SCAN": 0.44}, "reaction_energy_eV": {"HSE06": -0.19, "HISS": -0.22, "r²SCAN": -0.24}, "agreement_of_the_functionals": {"spread_of_the_barrier": "0.06 eV, or 29% of HSE06's barrier", "all_give_the_reaction_energy_one_sign": true}, "paths": {"HSE06": {"distance_along_it_angstrom": [0.0, 0.39, 0.71, 1.44, 1.87, 2.2, 2.61], "uncorrected_energy_eV": [0.0, 0.05, 0.2, -0.02, -0.11, -0.18, -0.22], "lengths_angstrom": {"In33–O242": [3.69, 3.75, 3.75, 3.32, 2.97, 2.64, 2.4], "O242–H271": [0.99, 1.02, 1.23, 2.02, 2.44, 2.71, 2.86], "O261–H271": [1.7, 1.53, 1.19, 0.97, 0.97, 0.97, 0.97]}}, "r²SCAN": {"distance_along_it_angstrom": [0.0, 0.34, 0.7, 1.16, 1.62, 2.12, 2.61], "uncorrected_energy_eV": [0.0, 0.03, 0.18, 0.02, -0.07, -0.2, -0.26], "lengths_angstrom": {"In33–O242": [3.74, 3.77, 3.78, 3.52, 3.18, 2.69, 2.4], "O242–H271": [0.99, 1.02, 1.24, 1.76, 2.21, 2.65, 2.86], "O261–H271": [1.73, 1.57, 1.2, 0.99, 0.97, 0.97, 0.97]}}}, "hydrogen's_vibrations_in_r²SCAN": {"moving_atoms_with_all_others_held": ["H271"], "harmonic_modes_per_cm": {"start": [894, 1159, 3093], "top": ["793i", 1343, 1541], "end": [742, 928, 3481]}, "zero_point_energy_to_add_eV": {"barrier": {"H": -0.14, "D": -0.099}, "reverse_barrier": {"H": -0.141, "D": -0.099}, "reaction_energy": {"H": 0.0, "D": 0.0}}}, "rates": {"about": "Estimates as (kT/h) exp(−barrier/kT), with any zero-point term above, and with no entropy or tunnelling. They are for atoms that already lie as at that end, so the supply of a reactant isn't in them. A barrier under 0.15 eV has none, nor has a path with no top between its ends, or an end that is held or that lies over a dip. The isotope ratio is from the harmonic partition functions of the modes above. An error of 0.1 eV is a factor of 18 at 125 °C, and of 6 at 400 °C.", "reverse at 125 °C": {"log10_per_second": {"HSE06": 9.6, "HISS": 8.8, "r²SCAN": 9.1}, "spread_in_decades": 0.8, "rate_over_that_with_D_for_every_moving_H": 3.7}, "reverse at 400 °C": {"log10_per_second": {"HSE06": 11.2, "HISS": 10.7, "r²SCAN": 10.9}, "spread_in_decades": 0.5, "rate_over_that_with_D_for_every_moving_H": 2.4}}, "electrons_in_HSE06": {"gap of amorphous InGa₃Zn₂O₈, eV": 2.86, "start": {"iao_charges": {"H271": 0.37, "O242": -0.83, "O261": -0.83}}, "top": {"iao_charges": {"H271": 0.35, "O242": -0.89, "O261": -0.79}}, "end": {"iao_charges": {"H271": 0.38, "O242": -0.91, "O261": -0.73}}}, "ends_in_HSE06": {"start": [{"atom": "H271", "bonds_angstrom": {"O242": 0.99}}, {"atom": "O242", "bonds_angstrom": {"H271": 0.99, "Ga37": 1.937, "Zn57": 2.073}, "bond_angles_degrees": [95.2, 97.2, 101.8]}, {"atom": "O261", "bonds_angstrom": {"Ga39": 1.881, "In36": 2.244, "In21": 2.251}, "bond_angles_degrees": [93.9, 115.8, 149.7]}], "end": [{"atom": "H271", "bonds_angstrom": {"O261": 0.97}}, {"atom": "O242", "bonds_angstrom": {"Ga37": 1.917, "Zn57": 2.097, "In36": 2.184, "In33": 2.397}, "bond_angles_degrees": [91.3, 102.0, 107.2, 113.4, 114.9, 128.5]}, {"atom": "O261", "bonds_angstrom": {"H271": 0.97, "Ga39": 2.0, "In36": 2.278}, "bond_angles_degrees": [95.1, 103.6, 111.1]}]}, "near_atoms_in_HSE06_angstrom": {"start": {"H271": [0.16, 0.33, -0.24], "O261": [-0.45, -0.88, 0.78], "O242": [-0.09, 1.16, -0.72], "In36": [-1.38, 1.09, 1.31], "Ga37": [-0.94, 0.32, -2.24], "In21": [-0.22, -2.6, -0.66], "Zn57": [1.67, 1.62, -1.72], "Ga39": [0.28, -1.15, 2.49], "O64": [-2.56, 0.18, -1.16], "O203": [-0.75, -1.51, -2.4], "O68": [2.22, -1.86, -0.72], "O140": [2.74, 1.31, 0.08], "O206": [0.31, 2.1, 2.15], "O218": [1.94, -0.23, 2.31], "Ga30": [2.04, 1.63, 1.81], "Zn60": [3.16, -0.59, 0.42], "Ga29": [-2.98, -1.25, -0.03], "O100": [0.74, 0.62, -3.17], "O70": [-1.12, -0.08, 3.23], "O245": [-3.23, 0.01, 1.37], "O72": [0.78, -3.36, 1.06], "O110": [-2.25, -2.93, -0.13], "O131": [-2.0, 1.39, -3.36], "In33": [-1.73, 4.41, -1.32]}, "top, those over 0.1 Å from the start": {"H271": [0.0, 0.0, 0.0], "O261": [-0.32, -0.89, 0.72], "O242": [-0.15, 1.05, -0.63], "Zn57": [1.56, 1.62, -1.59], "O64": [-2.61, 0.12, -1.22]}, "end, those over 0.1 Å from the start": {"H271": [0.68, -0.65, 0.31], "O261": [-0.16, -0.8, 0.77], "O242": [-0.54, 1.66, -0.86], "In36": [-1.26, 1.16, 1.14], "In21": [-0.31, -2.79, -0.76], "Zn57": [1.43, 1.73, -1.56], "Ga39": [0.37, -1.07, 2.67], "O64": [-2.71, 0.03, -1.31], "O68": [2.25, -1.74, -0.68], "O218": [1.98, -0.18, 2.45], "Zn60": [3.39, -0.52, 0.32], "Ga29": [-3.11, -1.29, -0.09], "O100": [0.69, 0.62, -3.07], "O245": [-3.12, 0.04, 1.27], "O131": [-2.02, 1.31, -3.45], "In33": [-1.49, 3.84, -1.2]}}, "run_times": ["r²SCAN relaxation in our DFT code (270 atoms): 85 s on 16 vCPUs (AMD EPYC).", "r²SCAN single point with a search for lower states in our DFT code, 4 runs (270 to 271 atoms): 137 to 218 s each on 16 vCPUs (AMD EPYC).", "sketches of the reaction's routes from a model of springs: 3 s on 2 vCPUs (AMD EPYC).", "searches for saddles and their ends with a learned potential, and not DFT (271 atoms): 16 s on one shared H100.", "r²SCAN single point in our DFT code, 3 runs (271 atoms): 49 to 63 s each on 16 vCPUs (AMD EPYC).", "r²SCAN relaxation of a reaction's end in our DFT code, 4 runs (271 atoms): 91 to 178 s each on 16 vCPUs (AMD EPYC).", "r²SCAN elastic band in our DFT code (271 atoms): 812 s on 16 vCPUs (AMD EPYC).", "HSE06 relaxation in our DFT code (270 atoms): 25 s on one H200.", "HSE06 single point with a search for lower states in our DFT code (270 atoms): 588 s on 32 vCPUs (AMD EPYC).", "HSE06 relaxation of a reaction's end in our DFT code, 2 runs (271 atoms): 17 to 21 s each on one H100.", "HSE06 elastic band in our DFT code (271 atoms): 87 s on one H100.", "HSE06 single point with a search for lower states in our DFT code, 3 runs (271 atoms): 37 to 41 s each on one H100.", "HISS single point with a search for lower states in our DFT code (271 atoms): 50 s on one H200.", "HISS single point with a search for lower states in our DFT code (270 atoms): 559 s on 32 vCPUs (AMD EPYC).", "HISS single point with a search for lower states in our DFT code, 2 runs (271 atoms): 54 to 68 s each on one H100.", "r²SCAN displacements of hydrogen in our DFT code, 3 runs (271 atoms): 232 to 281 s each on 16 vCPUs (AMD EPYC)."]}